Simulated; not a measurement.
{"formula": "LaAg5Te4", "space_group": "Immm", "property": "orbital make-up of the electronic states", "method": {"name": "r²SCAN+rVV10, with Löwdin's projections of the states", "program": "our DFT code", "known_error": "In our tests on 61 crystals, our DFT code and VASP agreed within 0.05 eV on a centre and 1 point on a share nine times in ten, but another choice of orbitals often changes a share by 10 to 60% of itself, and typically moves a centre by 0.1 eV, or by 0.3 for an early metal's d and 0.7 for a metal's p."}, "notes": ["Our DFT code projects the states on free atoms' orbitals, made orthogonal by Löwdin's method, and our own script averages over energy, so counts and shares are approximate.", "A shell's centre is the mean energy of the middle 80% of its filled states, over all its element's atoms, and its marks are the means around their 10% and 90% points. Its count includes its share of the bonds, so a formally empty shell has one too.", "Energies are from the valence-band top, and states are counted down to −12 eV, or −17 for La 5d, Te 5s and Te 5p. A shell may have gaps between its marks, so its centre is a mean and needn't be a level. Weight in a distant band can pull a mark far out, and the centre too.", "The shares of the highest filled and the lowest empty state are means over any states that are degenerate with them. Those within 0.3 eV can differ, since a flatter band nearby can outweigh that state.", "The d shell of La is wide enough to take in part of the neighbours' states, so its weight in the filled states can be too high.", "The f shell of La is empty in the free atom, so its count is mixed in from other states, and its weight in the filled states depends much on the projection.", "These states are calculated without spin–orbit coupling, which would split Te 5p, and could mix or swap the make-up of the band edges.", "The remaining notes are on the crystal's structure and ground state.", "The ground state's two gaps alone don't show whether spin–orbit coupling has inverted the bands.", "r²SCAN+rVV10 puts Cu's and Ag's filled d levels too high, so such a compound's gap is typically 0.6 to 1.1 eV too narrow, and can close."], "caution": "Some of these results are doubtful; see the notes after them.", "structure": {"cell": {"a": 4.549, "b": 8.395, "c": 14.483}, "sites": [["Ag", "2a", 0, 0, 0], ["Ag", "8l", 0, 0.19, 0.3138], ["La", "2d", 0.5, 0, 0.5], ["Te", "4h", 0, 0.2752, 0.5], ["Te", "4j", 0.5, 0, 0.2699]], "relaxed_in": "r²SCAN+rVV10", "starting_structure": "a calculated one from the Alexandria database"}, "values": {"filled_shells": {"Ag 4d": {"electrons_per_atom": 9.9, "centre_eV": -4.49, "lower_mark_eV": -5.4, "upper_mark_eV": -3.2}, "La 5d": {"electrons_per_atom": 1.9, "centre_eV": null, "lower_mark_eV": null, "upper_mark_eV": -1.1}, "La 4f": {"electrons_per_atom": 0.2, "centre_eV": -1.42, "lower_mark_eV": -4.2, "upper_mark_eV": -0.4}, "Te 5s": {"electrons_per_atom": 1.8, "centre_eV": -11.59, "lower_mark_eV": -12.0, "upper_mark_eV": -8.1}, "Te 5p": {"electrons_per_atom": 4.7, "centre_eV": -3.03, "lower_mark_eV": -5.6, "upper_mark_eV": -0.9}}, "shares_within_0.3_eV_of_the_valence_band_top_percent": {"Te 5p": 70, "Ag 4d": 21, "La 4f": 4, "La 5d": 2, "the rest": 3}, "shares_within_0.3_eV_of_the_conduction_band_bottom_percent": {"Te 5s": 25, "Te 5p": 14, "Ag 4d": 3, "La 4f": 2, "the rest": 56}, "shares_of_the_highest_filled_state_percent": {"Te 5p": 72, "Ag 4d": 24, "La 4f": 2, "the rest": 2}, "shares_of_the_lowest_empty_state_percent": {"Te 5s": 32, "Ag 4d": 1, "the rest": 66}}, "ground_state": {"method": "r²SCAN+rVV10", "program": "our DFT code", "energy_above_hull_meV_per_atom": 84, "magnetic_order": "none"}, "notes_on_the_results": {"notes": ["Part of La 5d lies far down, among the s bands, which pull its lower mark down to −9.2 eV, and can pull its centre too, which comes out at −3.21 eV, so neither is given as a value.", "The rest of the states lies in shells that aren't named, such as most elements' outer s, or in no orbital, as between the atoms. At the conduction-band bottom it is so large that the named shells are a poor description. Most metals' empty p shells aren't projected on, so their neighbours' counts and shares take in part of that weight."]}, "run_times": {"this_property": ["Our DFT code, r²SCAN+rVV10 single point with density of states (10 atoms, 7×7×7 k-mesh, 13×13×13 k-mesh for the density of states): 1.8 min on 16 vCPUs (AMD EPYC)."]}}